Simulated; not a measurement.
{"formula": "YRh2P2", "space_group": "P4/nmm", "property": "Bader charges", "method": {"name": "r²SCAN, with Bader's analysis of the density", "program": "our DFT code", "known_error": "In our tests on over 100 crystals, our DFT code's and VASP's mean charges of an element differed by 0.01 e in the median, and by about 0.3 e at most, in perchlorates, where our DFT code's match a calculation with all the electrons."}, "notes": ["Sites are numbered by element in the order of the structure's list, and are given only where an element's atoms differ by 0.05 e or more.", "A Bader charge is not an oxidation state: in a salt it's usually smaller, and in an alloy it also counts how the atoms share the space.", "Our own script averages the atoms' charges, and gives any maximum of the density on a bond between two like atoms of a non-metal or metalloid to those atoms.", "Electrons between the atoms, as in an electride, count as an atom's unless the density has a maximum there."], "structure": {"origin_choice": 2, "cell": {"a": 4.103, "c": 9.443}, "sites": [["Y", "2c", 0.25, 0.25, 0.2586], ["Rh", "2a", 0.75, 0.25, 0], ["Rh", "2c", 0.25, 0.25, 0.613], ["P", "2b", 0.75, 0.25, 0.5], ["P", "2c", 0.25, 0.25, 0.8604]], "relaxed_in": "r²SCAN", "starting_structure": "a calculated one from the Alexandria database"}, "values": {"mean_charges_e": {"Y": 1.78, "Rh": -0.46, "P": -0.43}, "charges_of_unlike_sites_e": {"Rh1": -0.36, "Rh2": -0.57, "P1": -0.32, "P2": -0.53}, "mean_basin_volumes_Å3": {"Y": 14.5, "Rh": 16.9, "P": 15.6}}, "ground_state": {"method": "r²SCAN", "program": "our DFT code", "energy_above_hull_meV_per_atom": 65, "magnetic_order": "none"}, "run_times": {"this_property": ["Our DFT code, r²SCAN single point with Bader charges (10 atoms, 576 k-points): 24 s on 4 vCPUs (AMD EPYC)."]}}